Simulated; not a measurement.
{"formula": "Fe2SiS4", "space_group": "Pnma", "property": "effective masses", "method": {"name": "r²SCAN without spin–orbit coupling or phonons, as the bare bands' conductivity masses, averaged over each edge's carriers at 300 K", "program": "The DFT code and BoltzTraP2 26.3.1", "known_error": "We have no test on magnets or on bands as narrow as its holes', whose masses depend strongly on the functional, and whose real carriers often hop as small polarons."}, "notes": ["A carrier's mass is the harmonic mean over directions.", "The distance to the next band is the least at one k-point, among the states within 0.1 eV of the edge.", "The moments are held in their order, which a real crystal may have lost at 300 K. Another order, even of nearly the same energy, can halve or double a heavy mass.", "Coordinates of k are in the reciprocal axes of the conventional cell.", "The remaining notes are on the crystal's structure and ground state.", "r²SCAN's large moments can open a gap in a chalcogenide or pnictide of Fe, Co or Ni that is really a metal, as FeSe is, though a real gap may also be over twice as wide.", "r²SCAN can choose the wrong magnetic order, or give one to a crystal that really has none."], "caution": "Some of these results are doubtful; see the notes after them.", "values": {"electron_mass_mₑ": 1.5, "electron_masses_by_direction_mₑ": {"along b": 0.6, "along c": 3.3, "along a": 26}, "electron_density_of_states_mass_mₑ": 2.2, "effective_density_of_conduction_states_at_300_K_per_cm3": 8.4e+19, "conduction_bottom_at": "zone-boundary point k = (0.5, 0, 0)", "distance_to_the_next_conduction_band_of_its_spin_eV": 0.22, "hole_mass_mₑ": 7.8, "hole_masses_by_direction_mₑ": {"along b": 6.1, "along c": 6.2, "along a": 17}, "hole_density_of_states_mass_mₑ": 7.8, "effective_density_of_valence_states_at_300_K_per_cm3": 5.4e+20, "valence_top_at": "near k = (0, 0.14, 0.5)", "distance_to_the_next_valence_band_of_its_spin_eV": 0.0}, "structure": {"cell": {"a": 12.31, "b": 7.134, "c": 5.802}, "sites": [["Fe", "4a", 0, 0, 0], ["Fe", "4c", 0.2283, 0.25, 0.4886], ["Si", "4c", 0.4122, 0.25, 0.9092], ["S", "4c", 0.0717, 0.25, 0.7396], ["S", "4c", 0.4083, 0.25, 0.2741], ["S", "8d", 0.1661, 0.5144, 0.2518]], "relaxed_in": "r²SCAN", "starting_structure": "a measured one from the Crystallography Open Database"}, "ground_state": {"method": "r²SCAN", "program": "dft", "energy_above_hull_meV_per_atom": 37, "magnetic_order": "antiferromagnetic"}, "notes_on_the_results": {"notes": ["HSE06 puts the conduction bottom at Γ, so the electrons' masses may differ from these.", "HSE06 puts the valence top at Γ, so the holes' masses may differ from these.", "The gap of these bands, 0.44 eV, is well under HSE06's, 2.26, but HSE06 can overstate the gaps of such compounds, so either may be the nearer.", "The real crystal may be a metal, without these band edges.", "The remaining notes are on the crystal's structure and ground state.", "Learned potentials relaxed some other structures of this formula and put them higher, and DFT didn't calculate them, so one may still be lower."]}, "run_times": {"this_property": ["r²SCAN single point with band energies, 6 runs (28 atoms, 80 k-points, spin-polarised): from 31 s (bands at 1 k-point) to 2.1 min (bands at 320 k-points) on 16 vCPUs (AMD EPYC), summing to 9.2 min.", "BoltzTraP2, band interpolation and Boltzmann transport (28 atoms, 18 bands, 509 irreducible k-points): 7 s on 4 vCPUs (AMD EPYC).", "Together these used 2.5 vCPU-hours."]}}